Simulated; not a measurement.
{"material": "amorphous Sn₅₃Zn₄₇ oxide", "family": "amorphous oxide semiconductors", "design": {"base": "Zn", "second": "Sn", "second_percent": 53, "third": null, "third_percent": 0, "fourth": null, "fourth_percent": 0}, "nominal_atomic_percent": {"O": 60.47, "Sn": 20.95, "Zn": 18.58}, "method": "One cell of this glass, which learned potentials quenched from the melt and DFT then relaxed. One cell's values scatter about the glass's. Springs kept the hot anions from pairing. So fast a quench leaves more disorder than a real glass has, and the composition may really crystallise or unmix. VASP then calculated the cells in r²SCAN+rVV10 at one k-point, without spin. A cell counts as relaxed if no force is over 0.15 eV/Å. A learned potential proposes how the ions follow a strain or a field, and directions in which it slides are pinned. That can leave one cell's modulus a fifth too high. The moduli are Voigt's averages, an upper bound. Neighbours are counted within 1.32 times the cation's usual distance to its three nearest anions, and their means are over the cations. The mean bond length averages each kind of bond's median. The formation energy is from the elements' crystals and molecules, whose runs had their own cutoff and k-meshes, with no correction. The electrons' responses are plain r²SCAN's. The spectrum is of independent electrons on a finer mesh, with the empty bands raised by HSE06's shift. Tauc's line is fitted where α is 30,000 to 200,000 per cm, and no gap is given where it ends well below the cells' lowest transitions. The index is at 633 nm, from ε∞ in a finite field, with that spectrum's dispersion.", "check_against_measurements": {"summary": "Against measurements on dense films and bulk glasses of oxides and oxynitrides, this method's mean error, and its root-mean-square error in a change, were: density 1% low and 5% (45 cases); Young's modulus 18% low and 21% (29 cases); index 1% high and 3% (34 cases); dielectric constant κ 3% low and 37% (76 cases); Tauc gap 13% low and 23% (31 cases, and 1 with no value). Over amorphous materials of all sorts, they were 1% high and 2% for 50 bond lengths, and 1% high and 13% for 53 coordination numbers. No formation energy or thermal conductivity was compared.", "properties": {"density": {"bar": "met", "least_change_taken_as_resolved": "12%"}, "Young's modulus": {"bar": "missed, with an error in a change of 21% (23% among films), against a bar of 11% and 64% for predicting no change", "least_change_taken_as_resolved": "26%"}, "refractive index": {"bar": "missed, with an error in a change of 4.1% among films, against a bar of 3.5% and 19% for predicting no change", "least_change_taken_as_resolved": "7%"}, "dielectric constant κ": {"bar": "missed, with an error in a change of 37% (45% among films), against a bar of 15% and 90% for predicting no change", "least_change_taken_as_resolved": "57%"}, "mean bond length": {"bar": "missed, with an error in a change of 2.7% among films, against a bar of 2% and 22% for predicting no change", "least_change_taken_as_resolved": "4%"}, "mean coordination number": {"bar": "missed, with an error in a change of 13% (15% among films), against a bar of 10% and 69% for predicting no change", "least_change_taken_as_resolved": "17%"}}}, "atoms_in_the_cell": {"O": 61, "Sn": 21, "Zn": 19}, "density_g_per_cm3": 6.088, "youngs_modulus_gpa": 106.986, "mean_coordination": 5.2, "mean_bond_length_angstrom": 2.047, "formation_energy_ev_per_atom": -1.663, "bulk_modulus_gpa": 106.587, "shear_modulus_gpa": 40.138, "failures": [], "structure_from_the_learned_potential": {"cubic_cell_side_angstrom": 10.884, "positions_angstrom": {"O": [[7.235, 5.43, 9.487], [2.029, 10.397, 9.981], [4.224, 3.158, 5.86], [7.404, 2.679, 3.212], [0.366, 1.73, 10.24], [9.499, 2.311, 5.231], [4.149, 9.615, 0.648], [10.433, 10.329, 4.326], [5.382, 6.881, 3.451], [1.783, 8.282, 4.153], [3.608, 6.728, 10.417], [5.646, 1.603, 1.502], [9.024, 0.737, 10.653], [8.483, 2.235, 8.353], [1.545, 6.836, 7.491], [3.11, 1.547, 8.464], [8.008, 5.832, 4.608], [5.715, 8.845, 6.054], [9.597, 7.432, 7.902], [0.367, 1.641, 7.589], [1.764, 3.976, 7.281], [2.353, 5.409, 4.783], [9.293, 7.138, 10.469], [9.826, 4.326, 10.625], [0.139, 9.42, 1.321], [2.438, 0.237, 5.782], [7.745, 5.262, 1.889], [4.606, 6.423, 6.126], [0.721, 9.582, 7.318], [8.9, 10.833, 7.127], [7.202, 3.434, 5.774], [1.109, 2.722, 4.577], [3.027, 1.494, 0.686], [10.301, 9.702, 9.583], [2.956, 7.097, 2.114], [9.663, 4.564, 7.358], [2.548, 4.323, 2.234], [6.021, 7.519, 0.823], [7.778, 10.115, 1.505], [7.473, 8.482, 4.099], [3.433, 9.236, 8.276], [1.255, 7.382, 10.252], [7.457, 6.705, 6.931], [9.102, 7.687, 2.057], [6.508, 0.898, 5.365], [7.729, 9.099, 9.818], [4.973, 9.826, 3.157], [5.73, 7.582, 8.912], [7.754, 2.722, 0.475], [4.059, 4.958, 8.43], [10.441, 4.852, 4.946], [5.288, 4.185, 3.271], [0.451, 6.079, 2.046], [10.837, 1.409, 1.946], [5.046, 4.254, 0.311], [4.174, 1.611, 3.768], [9.989, 3.85, 2.538], [5.798, 0.199, 9.872], [1.964, 4.307, 10.306], [10.215, 7.763, 5.331], [2.197, 10.697, 2.526]], "Sn": [[5.702, 2.656, 4.556], [7.966, 1.647, 6.496], [9.187, 9.105, 0.42], [9.817, 2.552, 0.68], [0.973, 4.513, 3.419], [9.886, 0.681, 8.812], [4.584, 8.19, 2.056], [3.464, 4.844, 6.525], [7.09, 0.734, 0.385], [4.08, 0.456, 2.165], [9.303, 6.243, 6.228], [8.592, 3.972, 4.14], [0.108, 3.306, 6.392], [1.191, 0.241, 0.777], [6.416, 3.686, 1.66], [5.249, 5.793, 9.857], [0.391, 8.128, 8.678], [7.812, 7.327, 8.894], [2.278, 10.783, 7.73], [6.347, 7.136, 5.253], [9.539, 5.838, 1.096]], "Zn": [[6.245, 10.003, 4.631], [3.971, 0.712, 9.967], [9.379, 8.718, 3.716], [2.112, 5.914, 0.728], [3.235, 3.426, 0.624], [4.556, 8.092, 7.331], [8.592, 4.104, 8.999], [2.263, 5.78, 9.029], [10.074, 9.656, 6.114], [7.203, 7.178, 2.401], [2.854, 1.953, 5.132], [3.827, 5.547, 3.326], [1.728, 2.811, 9.05], [10.626, 1.28, 3.854], [5.804, 9.085, 10.279], [1.145, 8.043, 2.37], [1.64, 10.118, 4.367], [1.452, 7.241, 5.623], [2.946, 8.602, 10.14]]}}, "structure_relaxed_by_dft": {"cubic_cell_side_angstrom": 10.872, "positions_angstrom": {"O": [[7.229, 5.424, 9.482], [2.018, 10.394, 9.964], [4.224, 3.154, 5.854], [7.399, 2.662, 3.204], [0.361, 1.737, 10.222], [9.482, 2.307, 5.233], [4.156, 9.606, 0.626], [10.42, 10.316, 4.319], [5.373, 6.877, 3.447], [1.81, 8.277, 4.155], [3.595, 6.715, 10.401], [5.639, 1.603, 1.493], [9.015, 0.733, 10.641], [8.48, 2.234, 8.35], [1.532, 6.826, 7.488], [3.119, 1.546, 8.447], [7.995, 5.824, 4.599], [5.701, 8.852, 6.045], [9.587, 7.421, 7.892], [0.374, 1.625, 7.572], [1.766, 3.973, 7.278], [2.347, 5.398, 4.782], [9.273, 7.13, 10.453], [9.823, 4.328, 10.614], [0.134, 9.413, 1.321], [2.437, 0.234, 5.78], [7.742, 5.249, 1.891], [4.594, 6.427, 6.122], [0.704, 9.584, 7.321], [8.882, 10.82, 7.119], [7.189, 3.437, 5.772], [1.105, 2.715, 4.576], [3.018, 1.495, 0.685], [10.287, 9.69, 9.582], [2.95, 7.092, 2.109], [9.653, 4.558, 7.349], [2.544, 4.309, 2.237], [6.017, 7.48, 0.807], [7.758, 10.103, 1.507], [7.473, 8.477, 4.101], [3.413, 9.223, 8.272], [1.238, 7.366, 10.252], [7.447, 6.698, 6.923], [9.095, 7.679, 2.053], [6.502, 0.894, 5.363], [7.724, 9.097, 9.792], [4.98, 9.812, 3.131], [5.72, 7.578, 8.9], [7.75, 2.727, 0.468], [4.074, 4.934, 8.425], [10.43, 4.847, 4.943], [5.288, 4.181, 3.273], [0.45, 6.076, 2.058], [10.824, 1.41, 1.946], [5.039, 4.258, 0.317], [4.174, 1.593, 3.768], [9.984, 3.838, 2.539], [5.804, 0.213, 9.844], [1.949, 4.296, 10.299], [10.21, 7.754, 5.321], [2.201, 10.669, 2.517]], "Sn": [[5.696, 2.645, 4.551], [7.951, 1.649, 6.497], [9.17, 9.096, 0.42], [9.81, 2.556, 0.678], [0.972, 4.506, 3.422], [9.878, 0.673, 8.799], [4.584, 8.174, 2.037], [3.469, 4.837, 6.523], [7.084, 0.736, 0.381], [4.078, 0.454, 2.156], [9.298, 6.236, 6.216], [8.58, 3.967, 4.131], [0.112, 3.296, 6.389], [1.187, 0.245, 0.775], [6.409, 3.682, 1.658], [5.245, 5.794, 9.852], [0.387, 8.119, 8.672], [7.799, 7.318, 8.879], [2.266, 10.779, 7.726], [6.339, 7.14, 5.25], [9.532, 5.837, 1.095]], "Zn": [[6.237, 10.004, 4.612], [3.968, 0.697, 9.954], [9.378, 8.718, 3.703], [2.103, 5.907, 0.73], [3.235, 3.426, 0.622], [4.54, 8.097, 7.319], [8.58, 4.102, 8.993], [2.254, 5.763, 9.015], [10.051, 9.636, 6.106], [7.201, 7.166, 2.41], [2.848, 1.953, 5.13], [3.822, 5.543, 3.331], [1.736, 2.802, 9.044], [10.611, 1.275, 3.855], [5.797, 9.086, 10.254], [1.146, 8.043, 2.378], [1.644, 10.113, 4.361], [1.458, 7.224, 5.613], [2.933, 8.585, 10.139]]}}, "run_times": ["melt and quench on the learned potential PET-MAD-S 1.6, 6 runs (99 to 101 atoms): 5,002 to 11,891 s each on 4 vCPUs (AMD EPYC, Intel Xeon).", "r²SCAN+rVV10 relaxation in VASP, 6 runs (99 to 101 atoms): 692 to 1,777 s each on 16 vCPUs (AMD EPYC, Intel Xeon).", "r²SCAN response to a field in VASP, 4 runs (99 to 101 atoms): 1,557 to 2,090 s each on 16 vCPUs (Intel Xeon).", "r²SCAN+rVV10 force constants in VASP, 4 runs (99 to 101 atoms): 1,580 to 1,918 s each on 16 vCPUs (AMD EPYC, Intel Xeon).", "r²SCAN+rVV10 elastic constants in VASP, 6 runs (99 to 101 atoms): 2,300 to 3,432 s each on 16 vCPUs (AMD EPYC, Intel Xeon).", "HSE06 levels in VASP, 4 runs (99 to 101 atoms): 222 to 334 s each on 16 vCPUs (AMD EPYC, Intel Xeon).", "r²SCAN optical spectrum in VASP, 4 runs (99 to 101 atoms): 1,175 to 1,762 s each on 16 vCPUs (AMD EPYC, Intel Xeon)."]}